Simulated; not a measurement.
{"material": "Zn(0001) on YAlO₃(001) (orthorhombic perovskite structure)", "family": "metal films on oxides and halides", "design": {"metal": "Zn(0001)", "substrate": "YAlO3(001)"}, "interface": "Zn(0001) on YAlO₃(001) (orthorhombic perovskite structure)", "metal_structure": "hcp", "model": "A clean film on a clean face, at 0 K. It is strained to a common cell with at least six of its atoms to a layer, and never to a smaller one or a multiple of that, even where the two lattices match, so it usually meets the face at many different sites. The work of adhesion is the work to part them, or twice the metal's surface energy if that is less. The contact angle follows from it by the Young–Dupré equation.", "method": "r²SCAN+rVV10 with PAW at 450 eV, in the DFT code. The learned potential PET-MAD searched for the face's reconstruction and the film's placing, and DFT relaxed the lowest that it found, with the ceramic's lower half held and the film's outer layers rigid. There is no dipole correction. Each material's crystal and surface energy, and an insulator's band edges, were calculated once beforehand, and aren't among this design's timed runs.", "check_against_measurements": {"summary": "The work of adhesion was compared with published wetting, mostly read at second hand (Harding 1970, Ogino 1973, Li 1992, Gladkikh 2015, and others). Nearly all is of liquid drops, whose works were divided by 0.78, the median ratio of the liquids' measured tensions to the calculated surface energies. On 46 pairs, changes were 0.73 J/m² off, against 0.84 for predicting none, but changes of substrate alone were no better than predicting none, and Fe, Co and Ni on silica came out about 1 J/m² too low. So the least change is supported only for a change of metal. A single contact angle, fitted to all pairs, does better, at 0.60. Pairs that reacted in the laboratory were left out, though some are allowed here, such as Ti on MgO. The angle was not scored, and the height and the barrier are unchecked. Three pairs that were found later, on Y₂O₃ and BaTiO₃, were missed by 0.4 to 0.6 J/m², and leave those figures nearly as they are. Only 16 of the listed crystals were compared, so the rest are unchecked, as are films of Sb, Bi and compounds.", "properties": {"work of adhesion": {"bar": "missed, with an error in a change of 0.73 J/m² where at most 0.45 was allowed, and 73% of signs right where 80% were needed", "least_change_taken_as_resolved": "0.8 J/m²"}}, "failed": {"a work of adhesion's change between two substrates": "an error in a change of 0.68 J/m², against a bar of 0.45 and 0.60 for predicting no change"}}, "work_of_adhesion_J_per_m2": 0.79, "work_to_part_J_per_m2": 0.79, "work_to_part_before_sides_relax_J_per_m2": 1.09, "work_to_part_by_PET_MAD_J_per_m2": 0.56, "given_back_as_sides_relax_J_per_m2": {"film": 0.16, "ceramic": 0.14}, "contact_angle_degrees": 69, "metal_surface_energy_J_per_m2": 0.58, "ceramic_surface_energy_mean_of_both_faces_J_per_m2": 2.05, "first_layer_above_highest_ceramic_atom_angstrom": 2.39, "first_layer_to_nearest_ceramic_atom": {"Zn–O": {"least_angstrom": 2.06, "mean_angstrom": 3.0, "film_atoms": 20, "film_atoms_near_the_least": 6, "near_means_within_angstrom": 0.35}, "Zn–Y": {"least_angstrom": 3.21, "mean_angstrom": 3.6, "film_atoms": 20, "film_atoms_near_the_least": 11, "near_means_within_angstrom": 0.35}, "Zn–Al": {"least_angstrom": 3.13, "mean_angstrom": 3.88, "film_atoms": 20, "film_atoms_near_the_least": 4, "near_means_within_angstrom": 0.35}}, "in_the_top_angstrom_of_a_cell_of_the_bare_face": "3 O, 2 Y and 2 Al", "area_angstrom2": 117.3, "film_principal_strains": [0.0058, -0.0173], "angle_as_laid_between_film_shortest_in_plane_bond_and_face_shortest_repeat_degrees": 24.8, "k_mesh": [3, 2, 1], "electron_barrier_with_HSE06_edges_eV": 3.43, "ceramic_HSE06_gap_on_its_mesh_eV": 7.38, "barrier_range_over_the_middle_atoms_eV": 0.58, "barrier_definition": "The bulk's HSE06 conduction edge, lined up on the electrostatic potential at the slab's middle atoms, less the slab's r²SCAN+rVV10 Fermi level. The range is the span of those atoms' line-ups. That span is between single sites of a thin, relaxed slab, and isn't the mean's error. In 173 test designs the innermost atoms alone moved the mean by at most about 0.25 eV.", "bulk_HSE06_and_r2SCAN_edges_seconds_on_16_CPUs": 37, "crystals": ["YAlO₃ is indexed in Pnma, with a = 5.310 Å, b = 7.362 Å, c = 5.168 Å, as DFT relaxed it. It started from the Materials Project's entry mp-3792, which PET-MAD relaxed first."], "structure_relaxed_by_PET_MAD": {"cell_angstrom": [[5.31, 7.362, 0.0], [-10.621, 7.362, 0.0], [0.0, 0.0, 30.397]], "elements": ["O", "O", "O", "O", "O", "O", "O", "O", "O", "Y", "Y", "Y", "Al", "Al", "Al", "Al", "Al", "Al", "Y", "Y", "Y", "O", "O", "O", "O", "O", "O", "O", "O", "O", "O", "O", "O", "O", "O", "O", "O", "O", "O", "Y", "Y", "Y", "Al", "Al", "Al", "Al", "Al", "Al", "Y", "Y", "Y", "O", "O", "O", "O", "O", "O", "O", "O", "O", "O", "O", "O", "O", "O", "O", "O", "O", "O", "Y", "Y", "Y", "Al", "Al", "Al", "Al", "Al", "Al", "Y", "Y", "Y", "O", "O", "O", "O", "O", "O", "O", "O", "O", "O", "O", "O", "O", "O", "O", "O", "O", "O", "Y", "Y", "Y", "Al", "Al", "Al", "Al", "Al", "Al", "Y", "Y", "Y", "O", "O", "O", "O", "O", "O", "O", "O", "O", "Zn", "Zn", "Zn", "Zn", "Zn", "Zn", "Zn", "Zn", "Zn", "Zn", "Zn", "Zn", "Zn", "Zn", "Zn", "Zn", "Zn", "Zn", "Zn", "Zn", "Zn", "Zn", "Zn", "Zn", "Zn", "Zn", "Zn", "Zn", "Zn", "Zn", "Zn", "Zn", "Zn", "Zn", "Zn", "Zn", "Zn", "Zn", "Zn", "Zn", "Zn", "Zn", "Zn", "Zn", "Zn", "Zn", "Zn", "Zn", "Zn", "Zn", "Zn", "Zn", "Zn", "Zn", "Zn", "Zn", "Zn", "Zn", "Zn", "Zn", "Zn", "Zn", "Zn", "Zn", "Zn", "Zn", "Zn", "Zn", "Zn", "Zn", "Zn", "Zn", "Zn", "Zn", "Zn", "Zn", "Zn", "Zn", "Zn", "Zn"], "positions_angstrom": [[-0.938, 7.49, 5.5], [-6.248, 7.49, 5.5], [4.372, 7.49, 5.5], [-0.938, 10.914, 5.5], [-6.248, 10.914, 5.5], [-0.938, 3.552, 5.5], [-7.958, 5.521, 6.019], [2.663, 5.521, 6.019], [-2.647, 5.521, 6.019], [-5.199, 9.202, 6.329], [0.112, 1.84, 6.329], [0.112, 9.202, 6.329], [-2.489, 7.311, 6.464], [-7.8, 7.311, 6.464], [2.821, 7.311, 6.464], [-2.49, 11.093, 6.464], [-7.8, 11.093, 6.464], [-2.49, 3.731, 6.464], [-5.517, 5.521, 6.278], [-5.517, 12.883, 6.278], [-0.207, 5.521, 6.278], [-2.853, 9.202, 6.543], [-8.163, 9.202, 6.543], [2.458, 9.202, 6.543], [-4.17, 11.317, 7.418], [1.14, 3.955, 7.418], [-4.17, 3.955, 7.418], [-9.481, 7.088, 7.418], [1.14, 7.088, 7.418], [-4.17, 7.088, 7.418], [-6.878, 7.078, 8.01], [3.743, 7.078, 8.01], [-1.567, 7.078, 8.01], [-1.567, 11.327, 8.01], [-6.877, 11.327, 8.01], [-1.567, 3.965, 8.01], [-0.134, 9.202, 8.546], [-5.444, 9.202, 8.546], [-0.134, 1.84, 8.546], [-2.941, 12.883, 8.914], [2.369, 5.521, 8.914], [-2.941, 5.521, 8.914], [-5.296, 7.361, 8.976], [-10.606, 7.361, 8.976], [0.015, 7.361, 8.976], [-5.296, 11.044, 8.976], [0.015, 3.682, 8.976], [-5.296, 3.682, 8.976], [-2.412, 9.202, 9.026], [-7.722, 9.202, 9.026], [-2.412, 1.84, 9.026], [-5.172, 12.884, 9.398], [0.138, 5.521, 9.398], [-5.172, 5.521, 9.398], [-3.753, 10.72, 10.051], [1.557, 3.358, 10.051], [-3.753, 3.358, 10.051], [-3.753, 7.685, 10.051], [-9.064, 7.685, 10.051], [1.557, 7.685, 10.051], [-1.103, 7.696, 10.553], [-6.403, 7.659, 10.562], [4.205, 7.684, 10.555], [-1.1, 10.727, 10.575], [-6.411, 10.729, 10.553], [-1.103, 3.359, 10.54], [-7.847, 5.512, 11.17], [2.78, 5.529, 11.176], [-2.493, 5.524, 11.182], [-5.057, 9.205, 11.491], [0.282, 1.848, 11.493], [0.281, 9.201, 11.507], [-2.657, 7.35, 11.588], [-7.984, 7.339, 11.604], [2.651, 7.355, 11.612], [-2.684, 11.05, 11.614], [-7.974, 11.065, 11.607], [-2.642, 3.694, 11.585], [-5.629, 5.501, 11.614], [-5.602, 12.892, 11.623], [-0.248, 5.533, 11.628], [-2.801, 9.183, 12.039], [-8.06, 9.201, 12.017], [2.55, 9.222, 12.028], [-4.294, 11.272, 12.515], [1.038, 3.904, 12.503], [-4.249, 3.963, 12.574], [-9.598, 7.136, 12.502], [1.028, 7.178, 12.518], [-4.238, 7.026, 12.576], [-6.934, 7.028, 13.25], [3.721, 7.066, 13.273], [-1.576, 7.075, 13.278], [-1.636, 11.311, 13.282], [-6.916, 11.363, 13.276], [-1.548, 4.006, 13.247], [-0.24, 9.211, 13.977], [-5.543, 9.182, 13.855], [-0.16, 1.853, 13.902], [-2.787, 12.849, 14.656], [2.588, 5.552, 14.702], [-2.942, 5.53, 14.322], [-5.258, 7.302, 14.05], [-10.483, 7.314, 14.046], [0.162, 7.334, 14.083], [-5.21, 11.088, 14.041], [0.163, 3.762, 14.057], [-5.216, 3.698, 14.098], [-2.516, 9.166, 14.22], [-7.799, 9.213, 14.198], [-2.404, 1.869, 14.207], [-5.17, 12.883, 14.5], [0.227, 5.548, 14.504], [-5.297, 5.493, 14.548], [-3.765, 10.783, 15.125], [1.649, 3.492, 15.099], [-3.652, 3.502, 15.084], [-3.792, 7.543, 15.123], [-8.994, 7.558, 15.078], [1.671, 7.625, 15.104], [5.139, 14.512, 17.847], [2.389, 10.846, 17.016], [0.195, 9.741, 17.855], [3.069, 16.102, 17.886], [2.791, 13.433, 17.838], [0.454, 12.404, 17.82], [-1.897, 11.29, 17.738], [1.049, 17.628, 17.067], [0.841, 14.972, 17.071], [-1.651, 13.861, 17.706], [-4.073, 12.784, 17.906], [-1.157, 18.948, 17.636], [-1.339, 16.407, 17.582], [-3.822, 15.261, 17.078], [-6.3, 14.152, 17.556], [-3.353, 20.34, 17.94], [-3.593, 17.852, 17.109], [-6.105, 16.716, 17.434], [2.086, 8.113, 17.081], [4.817, 11.947, 17.5], [0.866, 8.405, 20.155], [3.509, 12.044, 20.155], [1.152, 10.967, 20.062], [-1.293, 9.889, 20.192], [3.73, 14.657, 20.162], [1.355, 13.552, 20.194], [-1.024, 12.476, 20.144], [-3.426, 11.324, 20.077], [1.584, 16.13, 20.21], [-0.758, 15.053, 19.951], [-3.152, 13.946, 20.213], [-5.554, 12.82, 20.127], [-0.502, 17.596, 19.963], [-2.915, 16.498, 20.165], [-5.236, 15.392, 19.718], [-7.638, 14.32, 20.105], [-2.622, 19.049, 20.172], [-4.978, 17.96, 19.695], [3.275, 9.497, 20.152], [5.871, 13.167, 20.205], [5.255, 14.54, 22.527], [2.6, 10.859, 22.527], [0.21, 9.755, 22.527], [3.131, 16.013, 22.527], [2.866, 13.436, 22.527], [0.476, 12.332, 22.527], [-1.914, 11.227, 22.527], [1.007, 17.485, 22.527], [0.741, 14.908, 22.527], [-1.648, 13.804, 22.527], [-4.038, 12.7, 22.527], [-1.117, 18.958, 22.527], [-1.383, 16.381, 22.527], [-3.772, 15.276, 22.527], [-6.162, 14.172, 22.527], [-3.242, 20.43, 22.527], [-3.507, 17.853, 22.527], [-5.897, 16.749, 22.527], [2.334, 8.282, 22.527], [4.99, 11.964, 22.527], [0.83, 8.405, 24.897], [3.485, 12.086, 24.897], [1.095, 10.982, 24.897], [-1.294, 9.878, 24.897], [3.751, 14.663, 24.897], [1.361, 13.559, 24.897], [-1.029, 12.454, 24.897], [-3.418, 11.35, 24.897], [1.626, 16.135, 24.897], [-0.763, 15.031, 24.897], [-3.153, 13.927, 24.897], [-5.543, 12.822, 24.897], [-0.498, 17.608, 24.897], [-2.887, 16.503, 24.897], [-5.277, 15.399, 24.897], [-7.667, 14.295, 24.897], [-2.622, 19.08, 24.897], [-5.012, 17.976, 24.897], [3.22, 9.509, 24.897], [5.875, 13.19, 24.897]]}, "structure_relaxed_by_DFT": {"cell_angstrom": [[5.31, 7.362, 0.0], [-10.621, 7.362, 0.0], [0.0, 0.0, 30.397]], "elements": ["O", "O", "O", "O", "O", "O", "O", "O", "O", "Y", "Y", "Y", "Al", "Al", "Al", "Al", "Al", "Al", "Y", "Y", "Y", "O", "O", "O", "O", "O", "O", "O", "O", "O", "O", "O", "O", "O", "O", "O", "O", "O", "O", "Y", "Y", "Y", "Al", "Al", "Al", "Al", "Al", "Al", "Y", "Y", "Y", "O", "O", "O", "O", "O", "O", "O", "O", "O", "O", "O", "O", "O", "O", "O", "O", "O", "O", "Y", "Y", "Y", "Al", "Al", "Al", "Al", "Al", "Al", "Y", "Y", "Y", "O", "O", "O", "O", "O", "O", "O", "O", "O", "O", "O", "O", "O", "O", "O", "O", "O", "O", "Y", "Y", "Y", "Al", "Al", "Al", "Al", "Al", "Al", "Y", "Y", "Y", "O", "O", "O", "O", "O", "O", "O", "O", "O", "Zn", "Zn", "Zn", "Zn", "Zn", "Zn", "Zn", "Zn", "Zn", "Zn", "Zn", "Zn", "Zn", "Zn", "Zn", "Zn", "Zn", "Zn", "Zn", "Zn", "Zn", "Zn", "Zn", "Zn", "Zn", "Zn", "Zn", "Zn", "Zn", "Zn", "Zn", "Zn", "Zn", "Zn", "Zn", "Zn", "Zn", "Zn", "Zn", "Zn", "Zn", "Zn", "Zn", "Zn", "Zn", "Zn", "Zn", "Zn", "Zn", "Zn", "Zn", "Zn", "Zn", "Zn", "Zn", "Zn", "Zn", "Zn", "Zn", "Zn", "Zn", "Zn", "Zn", "Zn", "Zn", "Zn", "Zn", "Zn", "Zn", "Zn", "Zn", "Zn", "Zn", "Zn", "Zn", "Zn", "Zn", "Zn", "Zn", "Zn"], "positions_angstrom": [[-0.938, 7.49, 5.5], [-6.248, 7.49, 5.5], [4.372, 7.49, 5.5], [-0.938, 10.914, 5.5], [-6.248, 10.914, 5.5], [-0.938, 3.552, 5.5], [-7.958, 5.521, 6.019], [2.663, 5.521, 6.019], [-2.647, 5.521, 6.019], [-5.199, 9.202, 6.329], [0.112, 1.84, 6.329], [0.112, 9.202, 6.329], [-2.489, 7.311, 6.464], [-7.8, 7.311, 6.464], [2.821, 7.311, 6.464], [-2.49, 11.093, 6.464], [-7.8, 11.093, 6.464], [-2.49, 3.731, 6.464], [-5.517, 5.521, 6.278], [-5.517, 12.883, 6.278], [-0.207, 5.521, 6.278], [-2.853, 9.202, 6.543], [-8.163, 9.202, 6.543], [2.458, 9.202, 6.543], [-4.17, 11.317, 7.418], [1.14, 3.955, 7.418], [-4.17, 3.955, 7.418], [-9.481, 7.088, 7.418], [1.14, 7.088, 7.418], [-4.17, 7.088, 7.418], [-6.878, 7.078, 8.01], [3.743, 7.078, 8.01], [-1.567, 7.078, 8.01], [-1.567, 11.327, 8.01], [-6.877, 11.327, 8.01], [-1.567, 3.965, 8.01], [-0.134, 9.202, 8.546], [-5.444, 9.202, 8.546], [-0.134, 1.84, 8.546], [-2.941, 12.883, 8.914], [2.369, 5.521, 8.914], [-2.941, 5.521, 8.914], [-5.296, 7.361, 8.976], [-10.606, 7.361, 8.976], [0.015, 7.361, 8.976], [-5.296, 11.044, 8.976], [0.015, 3.682, 8.976], [-5.296, 3.682, 8.976], [-2.412, 9.202, 9.026], [-7.722, 9.202, 9.026], [-2.412, 1.84, 9.026], [-5.172, 12.884, 9.398], [0.138, 5.521, 9.398], [-5.172, 5.521, 9.398], [-3.753, 10.72, 10.051], [1.557, 3.358, 10.051], [-3.753, 3.358, 10.051], [-3.753, 7.685, 10.051], [-9.064, 7.685, 10.051], [1.557, 7.685, 10.051], [-1.102, 7.696, 10.541], [-6.409, 7.67, 10.539], [4.21, 7.681, 10.532], [-1.102, 10.721, 10.549], [-6.411, 10.724, 10.535], [-1.1, 3.362, 10.525], [-7.838, 5.511, 11.155], [2.78, 5.527, 11.156], [-2.501, 5.527, 11.158], [-5.045, 9.198, 11.5], [0.279, 1.845, 11.5], [0.285, 9.206, 11.514], [-2.652, 7.35, 11.598], [-7.971, 7.337, 11.597], [2.66, 7.352, 11.598], [-2.667, 11.048, 11.611], [-7.966, 11.062, 11.601], [-2.639, 3.705, 11.588], [-5.614, 5.498, 11.635], [-5.604, 12.888, 11.635], [-0.262, 5.535, 11.652], [-2.776, 9.192, 12.032], [-8.059, 9.197, 11.998], [2.574, 9.217, 11.991], [-4.277, 11.277, 12.505], [1.043, 3.899, 12.488], [-4.251, 3.923, 12.529], [-9.582, 7.129, 12.497], [1.042, 7.178, 12.502], [-4.254, 7.078, 12.521], [-6.912, 7.02, 13.223], [3.743, 7.061, 13.22], [-1.567, 7.071, 13.258], [-1.6, 11.324, 13.252], [-6.899, 11.367, 13.222], [-1.542, 4.016, 13.219], [-0.194, 9.21, 13.951], [-5.55, 9.188, 13.849], [-0.156, 1.85, 13.898], [-2.805, 12.844, 14.609], [2.601, 5.543, 14.654], [-2.866, 5.549, 14.469], [-5.224, 7.305, 14.02], [-10.476, 7.312, 14.035], [0.193, 7.338, 14.074], [-5.2, 11.076, 14.025], [0.178, 3.756, 14.046], [-5.166, 3.706, 14.074], [-2.473, 9.176, 14.225], [-7.797, 9.192, 14.183], [-2.408, 1.876, 14.162], [-5.194, 12.876, 14.489], [0.222, 5.547, 14.475], [-5.223, 5.498, 14.5], [-3.746, 10.781, 15.082], [1.677, 3.492, 15.058], [-3.609, 3.505, 15.052], [-3.768, 7.564, 15.076], [-8.984, 7.542, 15.057], [1.716, 7.61, 15.069], [5.144, 14.496, 17.706], [2.401, 10.789, 17.046], [0.15, 9.716, 17.678], [3.057, 16.059, 17.752], [2.786, 13.396, 17.728], [0.432, 12.38, 17.638], [-1.92, 11.276, 17.68], [1.042, 17.613, 17.048], [0.813, 14.971, 17.045], [-1.635, 13.878, 17.655], [-4.075, 12.765, 17.782], [-1.147, 18.957, 17.618], [-1.361, 16.419, 17.518], [-3.812, 15.26, 17.078], [-6.257, 14.166, 17.577], [-3.346, 20.354, 17.831], [-3.589, 17.857, 17.09], [-6.044, 16.721, 17.423], [2.133, 8.112, 17.073], [4.86, 11.924, 17.499], [0.817, 8.394, 20.032], [3.457, 12.042, 20.029], [1.102, 10.961, 19.949], [-1.317, 9.88, 20.052], [3.7, 14.65, 20.044], [1.326, 13.553, 20.035], [-1.039, 12.471, 20.022], [-3.452, 11.33, 19.987], [1.57, 16.128, 20.044], [-0.789, 15.053, 20.012], [-3.178, 13.952, 20.043], [-5.577, 12.82, 20.019], [-0.529, 17.59, 19.981], [-2.941, 16.495, 20.007], [-5.287, 15.399, 19.847], [-7.684, 14.303, 20.014], [-2.656, 19.036, 20.019], [-5.04, 17.95, 19.87], [3.208, 9.488, 20.028], [5.83, 13.162, 20.076], [5.228, 14.543, 22.411], [2.573, 10.862, 22.411], [0.183, 9.758, 22.411], [3.104, 16.016, 22.411], [2.838, 13.439, 22.411], [0.449, 12.335, 22.411], [-1.941, 11.23, 22.411], [0.98, 17.488, 22.411], [0.714, 14.912, 22.411], [-1.675, 13.807, 22.411], [-4.065, 12.703, 22.411], [-1.144, 18.961, 22.411], [-1.41, 16.384, 22.411], [-3.8, 15.28, 22.411], [-6.189, 14.175, 22.411], [-3.269, 20.433, 22.411], [-3.534, 17.856, 22.411], [-5.924, 16.752, 22.411], [2.307, 8.286, 22.411], [4.963, 11.967, 22.411], [0.803, 8.408, 24.782], [3.458, 12.089, 24.782], [1.068, 10.985, 24.782], [-1.321, 9.881, 24.782], [3.724, 14.666, 24.782], [1.334, 13.562, 24.782], [-1.056, 12.457, 24.782], [-3.446, 11.353, 24.782], [1.599, 16.138, 24.782], [-0.79, 15.034, 24.782], [-3.18, 13.93, 24.782], [-5.57, 12.826, 24.782], [-0.525, 17.611, 24.782], [-2.914, 16.506, 24.782], [-5.304, 15.402, 24.782], [-7.694, 14.298, 24.782], [-2.649, 19.083, 24.782], [-5.039, 17.979, 24.782], [3.192, 9.512, 24.782], [5.848, 13.194, 24.782]]}, "run_times": ["search of a film's placings with PET-MAD (200 atoms): 185 s on 16 vCPUs (AMD EPYC).", "r²SCAN+rVV10 relaxation of a slab, 5 runs (80 to 200 atoms): 61 to 589 s each on 16 vCPUs (AMD EPYC, Intel Xeon).", "r²SCAN+rVV10 levels of a slab (200 atoms): 157 s on 16 vCPUs (AMD EPYC)."]}